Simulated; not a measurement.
{"formula": "Y4FeBi", "space_group": "C2/c", "property": "Bader charges", "method": {"name": "r²SCAN, with Bader's analysis of the density", "program": "our DFT code", "known_error": "In our tests on over 100 crystals, our DFT code's and VASP's mean charges of an element differed by 0.01 e in the median, and by about 0.3 e at most, in perchlorates, where our DFT code's match a calculation with all the electrons."}, "notes": ["Sites are numbered by element in the order of the structure's list, and are given only where an element's atoms differ by 0.05 e or more.", "A Bader charge is not an oxidation state: in a salt it's usually smaller, and in an alloy it also counts how the atoms share the space.", "Our own script averages the atoms' charges, and gives any maximum of the density on a bond between two like atoms of a non-metal or metalloid to those atoms.", "Electrons between the atoms, as in an electride, count as an atom's unless the density has a maximum there.", "The values leave out spin–orbit coupling.", "The remaining notes are on the crystal's structure and ground state.", "r²SCAN puts the magnetic metals Cr, Fe and Co too low in energy beside many of their compounds, so one that has been made can seem unstable, most of all where that element is among its competing phases.", "r²SCAN can give a metal moments that are too large, or that the real one lacks, and can choose the wrong order."], "structure": {"cell": {"a": 8.998, "b": 13.543, "c": 6.126, "beta": 114.5}, "sites": [["Y", "8f", 0.1092, 0.1722, 0.0697], ["Y", "8f", 0.222, 0.4276, 0.341], ["Fe", "4e", 0, 0.9995, 0.25], ["Bi", "4e", 0, 0.6254, 0.25]], "relaxed_in": "r²SCAN", "starting_structure": "a calculated one from the Alexandria database"}, "values": {"mean_charges_e": {"Y": 1.1, "Fe": -2.34, "Bi": -2.05}, "charges_of_unlike_sites_e": {"Y1": 1.07, "Y2": 1.12}, "mean_basin_volumes_Å3": {"Y": 23.1, "Fe": 31.0, "Bi": 46.5}}, "ground_state": {"method": "r²SCAN", "program": "our DFT code", "energy_above_hull_meV_per_atom": 91, "magnetic_order": "antiferromagnetic"}, "run_times": {"this_property": ["Our DFT code, r²SCAN single point with Bader charges (24 atoms, 144 k-points, spin-polarised): 4.5 min on 16 vCPUs (AMD EPYC)."]}}